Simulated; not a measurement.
{"formula": "Ag4TeO5", "space_group": "C2/c", "property": "surface energy and band edges", "of": {"face": "(1 0 0)", "terminations": ["AgO, with AgO at 0.46 Å and O at 0.99 Å beneath it as cut", "Ag, with AgO at 0.93 Å beneath it as cut"]}, "method": {"name": "r²SCAN on a slab", "program": "dft"}, "notes": ["The cut breaks 14.1 Ag–O (2.21 to 2.66 Å) bonds per nm², besides 11.3 Ag–O (2.76 to 2.86 Å) and 8.5 Ag–Ag (2.91 to 3.14 Å) contacts, for the two new faces together.", "The slab's two sides differ, so its energy and stress are their means, and any pair of numbers is in the order of the terminations.", "The slab is bare and stoichiometric. A learned potential (PET-OMat) chose its cut.", "The values leave out spin–orbit coupling.", "The remaining notes are on the crystal's structure and ground state.", "r²SCAN puts Cu's and Ag's filled d levels too high, so such a compound's gap is typically 0.8 to 1.5 eV too narrow, and can close."], "caution": "Some of these results are doubtful; see the notes after them.", "values": {"mean_surface_energy_J_per_m2": null, "ionisation_energy_eV": null, "electron_affinity_eV": null}, "structure": {"cell": {"a": 16.045, "b": 6.242, "c": 11.338, "beta": 105.26}, "sites": [["Ag", "4c", 0.25, 0.25, 0], ["Ag", "4e", 0, 0.0795, 0.25], ["Ag", "8f", 0.0625, 0.2319, 0.0284], ["Ag", "8f", 0.0914, 0.3669, 0.754], ["Ag", "8f", 0.2017, 0.1, 0.2306], ["Te", "8f", 0.1499, 0.2761, 0.4947], ["O", "8f", 0.0581, 0.4355, 0.3926], ["O", "8f", 0.0884, 0.1491, 0.6004], ["O", "8f", 0.124, 0.0316, 0.3888], ["O", "8f", 0.1813, 0.4819, 0.1028], ["O", "8f", 0.2392, 0.37, 0.4065]], "relaxed_in": "r²SCAN", "starting_structure": "a calculated one from the Materials Project", "slab": {"atoms": 120, "thickness_A": 23.2, "surface_cell": {"a": 6.24, "b": 11.34, "gamma": 90.0}}}, "ground_state": {"method": "r²SCAN", "program": "dft", "energy_above_hull_meV_per_atom": 10, "magnetic_order": "none"}, "notes_on_the_results": {"notes": ["As cut, the slab seems to have an electric field inside, from a polar cut or from charge that passes between its sides, and it wasn't relaxed. Another termination of this face needn't have one. Such a field tilts a slab's levels, and makes its energy depend on its thickness. So its figures are unreliable, and none is given as a value.", "The remaining notes are on the crystal's structure and ground state.", "The ground state's band edges weren't searched for again with spin–orbit coupling, so its gap with that may be too wide."], "on_the_method": {"known_error": "None applies, since it gives no value."}}, "run_times": {"this_property": ["The learned potential PET-OMat, first guess at the structure, which DFT may not use (40 atoms): 18 s on 4 vCPUs (AMD EPYC).", "The learned potential PET-OMat, screening and relaxations of candidate slabs, 5 runs: from 2.9 min (at most 128 atoms, 1 face) to 16 min (at most 128 atoms, 12 faces) on 16 vCPUs, summing to 34 min.", "r²SCAN single point, 16 runs: from 17 s (40 atoms, 75 k-points) to 9.2 min (120 atoms, 27 k-points, cell with vacuum) on 16 vCPUs, summing to 59 min.", "r²SCAN single point, 3 runs: from 79 s (40 atoms, 72 k-points) to 4.3 min (80 atoms, 15 k-points, cell with vacuum) on 4 vCPUs, summing to 7.1 min.", "r²SCAN single point, 2 runs (200 atoms, 27 k-points, cell with vacuum): 11 to 17 min each on 32 vCPUs.", "r²SCAN single point (40 atoms, 459 k-points): 8 s on one H100 GPU.", "r²SCAN relaxation in a fixed cell, 8 runs (cell with vacuum): from 83 s (80 atoms, 8 k-points, 8 steps) to 31 min (200 atoms, 12 k-points, 12 steps) on 16 vCPUs, summing to 64 min.", "r²SCAN single point with band energies, 3 runs: from 10 s (40 atoms, 30 k-points, bands at 1 k-point) to 2.4 min (120 atoms, 15 k-points, bands at 17 k-points, cell with vacuum) on 16 vCPUs, summing to 2.8 min.", "r²SCAN single point with band energies (200 atoms, 27 k-points, bands at 11 k-points, cell with vacuum): 18 min on 32 vCPUs (Intel Xeon).", "HSE06 single point with band energies (40 atoms, 30 k-points, bands at 1 k-point): 77 s on 32 vCPUs (AMD EPYC).", "Together these used 69 vCPU-hours and 8 s of an H100.", "These runs were for 5 cuts of its faces together."]}}